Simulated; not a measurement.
{"formula": "LaNi4Sn2", "space_group": "I4/mcm", "property": "orbital make-up of the electronic states", "method": {"name": "r²SCAN, with Löwdin's projections of the states", "program": "our DFT code", "known_error": "In our tests on 61 crystals, our DFT code and VASP agreed within 0.05 eV on a centre and 1 point on a share nine times in ten, but another choice of orbitals often changes a share by 10 to 60% of itself, and typically moves a centre by 0.1 eV, or by 0.3 for an early metal's d and 0.7 for a metal's p."}, "notes": ["Our DFT code projects the states on free atoms' orbitals, made orthogonal by Löwdin's method, and our own script averages over energy, so counts and shares are approximate.", "A shell's centre is the mean energy of the middle 80% of its filled states, over all its element's atoms, and its marks are the means around their 10% and 90% points. Its count includes its share of the bonds, so a formally empty shell has one too.", "Energies are from the Fermi level, and states are counted down to −12 eV, or −17 for La 5d, Sn 5s and Sn 5p. A shell may have gaps between its marks, so its centre is a mean and needn't be a level. Weight in a distant band can pull a mark far out, and the centre too.", "Densities of states are of both spins, and are converged to about 5%, except beside narrow peaks and in dips. Those at the Fermi level are averaged over about 0.1 eV, so beside a steep edge they take in its tail.", "The rest of the states lies in shells that aren't named, such as most elements' outer s, or in no orbital, as between the atoms. Most metals' empty p shells aren't projected on, so their neighbours' counts and shares take in part of that weight.", "The d shell of La is wide enough to take in part of the neighbours' states, so its weight in the filled states and at the Fermi level can be too high.", "The f shell of La is empty in the free atom, so its count is mixed in from other states, and its weight in the filled states and at the Fermi level depends much on the projection.", "These states are calculated without spin–orbit coupling, which would split Sn 5p."], "structure": {"cell": {"a": 7.711, "c": 7.883}, "sites": [["La", "4a", 0, 0, 0.25], ["Ni", "16l", 0.1341, 0.6341, 0.1615], ["Sn", "8h", 0.338, 0.838, 0]], "relaxed_in": "r²SCAN", "starting_structure": "a calculated one from the Materials Project"}, "values": {"filled_shells": {"La 5d": {"electrons_per_atom": 2.3, "centre_eV": -2.59, "lower_mark_eV": -6.9, "upper_mark_eV": -0.3}, "La 4f": {"electrons_per_atom": 0.2, "centre_eV": -1.69, "lower_mark_eV": -4.0, "upper_mark_eV": -0.4}, "Ni 3d": {"electrons_per_atom": 8.9, "centre_eV": -1.75, "lower_mark_eV": -3.2, "upper_mark_eV": -0.6}, "Sn 5s": {"electrons_per_atom": 1.4, "centre_eV": -8.22, "lower_mark_eV": -9.7, "upper_mark_eV": -4.3}, "Sn 5p": {"electrons_per_atom": 3.0, "centre_eV": -3.49, "lower_mark_eV": -5.9, "upper_mark_eV": -0.9}}, "states_at_the_fermi_level_per_eV_per_atom": 0.56, "mean_states_per_eV_per_atom_in_ranges_from_the_fermi_level": {"−1.5 to 0 eV": 1.68, "−0.3 to 0 eV": 0.77, "0 to 0.3 eV": 0.53, "0 to 1.5 eV": 0.42}, "shares_at_the_fermi_level_percent": {"Ni 3d": 57, "Sn 5p": 17, "La 5d": 15, "Sn 5s": 2, "La 4f": 1, "the rest": 8}, "states_at_the_fermi_level_per_eV_per_atom_of_its_element": {"La 5d": 0.6, "La 4f": 0.051, "Ni 3d": 0.55, "Sn 5s": 0.034, "Sn 5p": 0.34}}, "ground_state": {"method": "r²SCAN", "program": "our DFT code", "energy_above_hull_meV_per_atom": 8, "magnetic_order": "none"}, "notes_on_the_results": {"notes": ["Within 1.5 eV of the Fermi level the density of states, per eV and atom and averaged over about 0.1 eV, is highest (2.74) at −1.10 eV. It stays above half of that from −1.68 to −0.48 eV, which reaches beyond those 1.5 eV. Within 1.5 eV of the Fermi level it is lowest (0.25) at +0.95 eV."]}, "run_times": {"this_property": ["Our DFT code, r²SCAN single point with density of states (14 atoms, 7×7×7 k-mesh, 12×12×12 k-mesh for the density of states): 39 s on 16 vCPUs (AMD EPYC)."]}}